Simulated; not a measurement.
{"film": "amorphous Ga₂O₃", "defect": "an oxygen vacancy", "method": "Plane-wave PAW DFT in VASP 6.6.1, with the potentials In_d, Ga_d_GW, Zn, O and H, at 450 eV, in a periodic amorphous cell of about 72 metal atoms, made self-consistent at the one k-point (¼, ¼, ¼). Each run begins with a rough one in PBEsol, which in a charged cell gives a BRMIX warning, as it starts from neutral atoms. Every run is a single point at a structure that r²SCAN relaxed in our DFT code, in a cell that a learned potential had quenched. A defect's structure is a minimum from a search about one site. It needn't be the lowest there, nor its charge the stable one. The cell has one defect for about 100 O, and a uniform background cancels any charge. Its O are matched to the perfect film's by the least movement, which also names any vacant site, and a distance from the defect is from the nearest of that site and its H. r²SCAN and LAK are meta-GGAs, and HSE06 is a screened hybrid. A quadrupole coupling, as NMR sees it, is C_Q = eQV_zz/h, where V_zz is the largest principal value in size of the electric field gradient at the nucleus, with the atoms at rest and no spin. η is that tensor's asymmetry, from 0 to 1, and near 1 the sign of C_Q means little. Q is 2.85783 for ²H, −25.58 for ¹⁷O, 772 for ¹¹⁵In, 107 for ⁷¹Ga and 122 for ⁶⁷Zn, in mb (Pyykkö, Mol. Phys. 116, 1328, 2018), the last good to 8%. The cores are frozen, so their polarisation is left out. The atoms described are any H, any hydroxyl's O, the nearest metal to any H on metal and, where electrons are trapped, the nearby metal or pair of metals whose spheres gain most s electrons in r²SCAN. Beside an H, those must also match the metals that hold the electrons in our DFT code. If that leaves no O or no metal, the most changed one is added, which is that within 4 Å whose 1s level the defect moves most, up or down. In, Ga and Zn count as bonded to O within 2.65, 2.35 and 2.5 Å, and to H within 2.45, 2.2 and 2.25, and H to O within 1.3.", "film's_making": "The film is modelled by 8 cubic, periodic and stoichiometric cells of 180 atoms, with no surface and no hydrogen of their own. A learned potential cooled each from a melt, at 10 K/ps from 1,900 to 700 K, at no pressure. r²SCAN relaxed the cells to zero pressure, though a cube keeps a shear stress of about 1 GPa, and aged them: it put a vacancy (neutral, and +2) or a proton at each O, or a hydride beside each metal atom, relaxed, undid that and relaxed again, and kept any form that was over 0.04 eV lower with no O–O or metal–metal bond. A wider search can still find lower ones. A sputtered or ALD film isn't made so, and its structure may differ.", "known_errors": "Against PySCF's r²SCAN with all electrons in 11 small molecules, the gradients at In, Ga and Zn were on average 10 to 12% too small with the usual potentials, and 2 to 4% with semicore ones, which free the next s and p shells. With either they were about 4% too small at O, and 3% too large at H. In four cells of amorphous InGaZnO₄, semicore potentials raised In's by 10%, Ga's by 9% and Zn's by 4%. No value here is corrected for that. In five defects' cells with the usual potentials, a cutoff of 600 eV or four k-points moved an element's in r²SCAN by under 1% on average. No larger cell was tried, and no second code has repeated a film.", "lab_check": "Against seven measured couplings of Zn, Ga and O in crystalline oxides and hydroxides, r²SCAN's median miss was 20%, which misses our bar of 15%, LAK's 20% and HSE06's 18%. r²SCAN's were 20 to 26% too small at three Ga, 43% at the one Zn, and up to 17% too large at three O. With semicore potentials, which we tried afterwards, its median miss was 18%. We found none at In or H, or in a film.", "series": "Quadrupole couplings: oxygen vacancies in amorphous Ga₂O₃", "cell": {"name": "cell 1, site 80", "atoms_with_no_defect": "Ga72 O108", "side_Å": 12.95, "film's_density_g/cm³": 5.26}, "charge": "+2", "metals_about_the_vacant_site_in_the_perfect_film": "Ga3", "atoms_within_4_Å_of_the_defect_or_described_below,_by_their_numbers_in_this_cell,_xyz_in_Å": "the vacant site: 0.00 0.00 0.00; O 163: -1.22 0.85 -0.24; Ga 5: -0.17 1.44 1.24; Ga 65: 1.19 -1.58 -0.35; O 146: -0.69 -1.92 -0.31; O 135: 0.51 -0.10 2.04; Ga 45: -1.91 -0.75 0.50; O 109: 2.20 -0.06 -0.95; Ga 71: 1.64 1.74 -1.17; O 169: 1.33 2.32 0.55; Ga 18: -1.44 1.35 -2.12; O 81: 0.30 1.87 -2.40; O 119: -2.33 -0.16 2.22; O 95: 1.86 -2.48 1.12; O 167: -1.22 -0.13 -3.29; O 103: -1.47 2.40 2.11; O 124: 1.83 -2.73 -1.64; O 110: -3.65 -1.04 -0.14; Ga 19: -0.07 -0.29 3.80; Ga 39: 2.21 -1.66 2.75; Ga 54: -1.23 -3.58 -1.17", "about_this_form": ["A wider search in r²SCAN has since found a lower form at this site and charge."], "nuclei": [{"nucleus": "¹⁷O of atom 146", "is": "the most changed O within 4 Å", "neighbours_(and_how_many_O_each_metal_has)": "Ga at 1.87 Å (4 O), Ga at 1.91 Å (4 O), Ga at 1.94 Å (4 O)", "from_the_defect_Å": 2.06, "in_the_perfect_film": "Ga at 1.86 Å (4 O), Ga at 1.87 Å (4 O), Ga at 1.89 Å (5 O)", "moved_from_there_Å": 0.57, "in_the_perfect_film_in_r²SCAN": {"C_Q_MHz": 5.39, "η": 0.38}, "C_Q_MHz": {"r²SCAN": 6.89, "LAK": 6.43, "HSE06": 7.12}, "η": {"r²SCAN": 0.18, "LAK": 0.19, "HSE06": 0.17}}, {"nucleus": "⁷¹Ga of atom 45", "is": "the most changed metal within 4 Å", "neighbours": "O at 1.86, 1.87, 1.88 and 1.90 Å; nearest metal Ga at 2.89 Å", "from_the_defect_Å": 2.11, "in_the_perfect_film": "O at 1.89, 1.89, 1.93, 1.93 and 2.06 Å; nearest metal Ga at 2.89 Å", "moved_from_there_Å": 0.26, "in_the_perfect_film_in_r²SCAN": {"C_Q_MHz": -6.7, "η": 0.79}, "C_Q_MHz": {"r²SCAN": -16.7, "LAK": -16.8, "HSE06": -17.4}, "η": {"r²SCAN": 0.79, "LAK": 0.78, "HSE06": 0.79}}], "other_atoms_within_4_Å": {"columns": "the atom (and its neighbours), its distance from the defect in Å, C_Q in MHz in the perfect film in r²SCAN, the same here in r²SCAN, LAK and HSE06, and η here in r²SCAN", "rows": ["O 163 (Ga3) 1.51 4.41 5.35 5.02 5.56 0.42", "Ga 5 (4 O) 1.91 16.6 -14.0 -14.1 -14.5 0.97", "Ga 65 (4 O) 2.01 19.8 8.0 8.0 8.0 0.78", "O 135 (Ga2, was Ga3) 2.11 5.26 5.00 4.66 5.19 0.66", "O 109 (Ga3) 2.40 5.55 6.99 6.62 7.18 0.50", "Ga 71 (4 O) 2.66 10.6 -16.1 -16.1 -16.7 0.42", "O 169 (Ga3) 2.73 6.40 6.64 6.20 6.85 0.22", "Ga 18 (5 O, was 4 O) 2.90 -17.0 -14.0 -14.1 -14.6 0.79", "O 81 (Ga3) 3.06 5.44 5.46 5.14 5.63 0.03", "O 119 (Ga3) 3.22 5.11 4.88 4.74 4.95 0.92", "O 95 (Ga3) 3.30 5.77 6.09 5.67 6.31 0.04", "O 167 (Ga3) 3.52 5.38 4.22 3.84 4.47 0.29", "O 103 (Ga3) 3.52 6.26 5.83 5.48 6.00 0.53", "O 124 (Ga3) 3.67 5.02 5.49 5.16 5.66 0.07", "O 110 (Ga4, was Ga3) 3.80 4.28 3.37 3.22 3.47 0.44", "Ga 19 (4 O) 3.81 -22.3 17.9 18.0 18.7 0.79", "Ga 39 (4 O, was 5 O) 3.90 -10.5 23.7 23.9 24.1 0.77", "Ga 54 (4 O) 3.96 -16.9 -20.0 -20.1 -21.0 0.51"]}, "run_times": ["r²SCAN ground state, with core levels and field gradients, in VASP, 2 runs (179 to 180 atoms): 483 to 492 s each on 16 vCPUs (AMD EPYC).", "LAK ground state, with core levels and field gradients, in VASP (179 atoms): 524 s on 16 vCPUs (Intel Xeon).", "HSE06 ground state, with core levels and field gradients, in VASP (179 atoms): 2,812 s on 16 vCPUs (Intel Xeon)."]}